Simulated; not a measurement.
{"formula": "CsPuIrO6", "space_group": "C2/m", "property": "plasma frequency and Fermi velocity", "method": {"name": "r²SCAN+U (U = 1 eV on Pu)", "program": "The DFT code and BoltzTraP2 26.3.1", "known_error": "In our tests on 28 metals, its plasma frequencies missed the measured ones by 13% in the median and were mostly too high, most of all in the magnets Fe and FeSn, at 1.7 and 2.6 times the measured."}, "notes": ["BoltzTraP2 interpolated the bands from 1357 irreducible k-points. The sums over the Fermi surface are at 300 K, without spin–orbit coupling. The plasma frequency is Drude's, unscreened. All electrons are taken to have one mean free path λ, which isn't calculated. Correlations that make electrons heavier are left out.", "In reality an actinide's 5f bands are much changed by spin–orbit coupling and by correlation, which are left out, so these figures are only a rough guide wherever those bands reach the Fermi level.", "These figures depend on the U, and this method can leave a real Mott insulator metallic.", "These are the figures of the magnetic order that is given, and can change much with that order.", "The remaining notes are on the crystal's structure and ground state.", "An order of f orbitals can distort a crystal far more here than it really does.", "The magnetic orders were compared without spin–orbit coupling, which is strong on Ir, and can change which is lowest.", "r²SCAN+U can choose the wrong magnetic order, or give one to a crystal that really has none."], "caution": "The crystal's structure or ground state is in some doubt; see the notes after the results.", "structure": {"cell": {"a": 13.067, "b": 7.306, "c": 7.808, "beta": 125.39}, "sites": [["Cs", "4i", 0.3945, 0, 0.6501], ["Pu", "2a", 0, 0, 0], ["Pu", "2c", 0, 0, 0.5], ["Ir", "4e", 0.25, 0.25, 0], ["O", "4i", 0.0773, 0, 0.3539], ["O", "4i", 0.3011, 0, 0.0388], ["O", "8j", 0.1231, 0.2027, 0.0536], ["O", "8j", 0.129, 0.2136, 0.7097]], "relaxed_in": "r²SCAN+U (U = 1 eV on Pu)", "starting_structure": "a calculated one from the Alexandria database"}, "values": {"plasma_frequency_eV": 1.84, "rms_fermi_velocity_1e5_m_per_s": 4.24, "resistivity_times_mean_free_path_1e-16_ohm_m2": 63.4, "lowest_plasma_frequency_eV": 0.93, "highest_plasma_frequency_eV": 2.74, "resistivity_times_mean_free_path_along_best_axis_1e-16_ohm_m2": 28.3, "resistivity_times_mean_free_path_along_worst_axis_1e-16_ohm_m2": 257, "spin_polarisation_of_current_percent": 28}, "ground_state": {"method": "r²SCAN+U", "program": "dft", "energy_above_hull_meV_per_atom": 55, "magnetic_order": "ferrimagnetic"}, "notes_on_the_results": {"notes": ["The plasma frequency is 2.74 eV along b, 1.34 at 17° from the normal to the bc plane and 0.93 at 17° from c, with a root mean square of 1.84.", "The resistivity times λ is 28.3 × 10⁻¹⁶ Ω m² along b, 123 at 18° from the normal to the bc plane and 257 at 18° from c, with a harmonic mean of 63.4.", "The mean plasma frequency is 1.47 eV for the majority spin and 1.10 eV for the minority spin, which add in squares. In these sums the two spins have 0.07 and 0.05 states per eV and atom, with root-mean-square velocities of 4.46 and 3.93 × 10⁵ m/s. With one relaxation time, the current's spin polarisation is 28%, in favour of the majority spin.", "The remaining notes are on the crystal's structure and ground state.", "The crystal's relaxation began in space group Imma with 18 atoms in the primitive cell, and didn't keep that symmetry.", "The ground state's moments on plutonium are the spins alone, without the orbital moments that spin–orbit coupling brings. The real moments on plutonium, and their order, may be quite different, or they may vanish.", "The crystal comes out as a metal with its U, which suits insulators: a U favours moments, and an order of charges or orbitals that would open a gap can be missed."]}, "run_times": {"this_property": ["r²SCAN+U single point with band energies, 9 runs (18 atoms, 300 k-points, spin-polarised): from 4.3 min (bands at 320 k-points) to 8.4 min (bands at 452 k-points) on 16 vCPUs (Intel Xeon), summing to 52 min.", "BoltzTraP2, band interpolation and Boltzmann transport, 4 runs (18 atoms, 10 bands): from 5 s (72 irreducible k-points) to 10 s (1,357 irreducible k-points) on 4 vCPUs (AMD EPYC), summing to 25 s.", "Together these used 14 vCPU-hours."]}}